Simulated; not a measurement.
{"formula": "Li2CdGeS4", "space_group": "Pmn2_1", "property": "shifts of the vibrations at Γ with pressure", "method": {"name": "harmonic modes at Γ, from force constants by perturbation theory in r²SCAN, in cells with 2% less and more volume, with the shape and atoms relaxed", "program": "The DFT code, with our own scripts for the modes and their slopes", "known_error": "In our tests on 14 insulators without moments, half of 62 measured slopes, all under 10 cm⁻¹ per GPa, were met within 0.4, and nine in ten within 1.1."}, "notes": ["A Grüneisen parameter is −d ln ν/d ln V, and a slope is that times the frequency over the bulk modulus, both at zero pressure and 0 K.", "Under 50 cm⁻¹ neither a Grüneisen parameter nor a slope counts as a value, since a small error in the forces can change them much.", "In our tests, two codes' Grüneisen parameters differed by up to 0.15 for lines above 170 cm⁻¹, and mostly by up to 0.4 for those from 90 to 150, and none under 90 was compared. For a line near 90 cm⁻¹ that pressure softens fast, they were −5.9 and −4.4.", "Polar modes are taken at their transverse frequencies.", "The remaining notes are on the crystal's structure and ground state.", "The gap in r²SCAN is typically 20 to 30% too narrow, by our tests."], "structure": {"cell": {"a": 7.775, "b": 6.856, "c": 6.403}, "sites": [["Li", "4b", 0.2462, 0.1703, 0], ["Cd", "2a", 0, 0.3513, 0.4987], ["Ge", "2a", 0, 0.6738, 1.001], ["S", "2a", 0, 0.365, 0.8981], ["S", "2a", 0, 0.6926, 0.3473], ["S", "4b", 0.2289, 0.8319, 0.8797]], "relaxed_in": "r²SCAN", "starting_structure": "a measured one from the Crystallography Open Database"}, "values": {"highest_mode_slope_cm-1_per_GPa": 11.4, "highest_mode_gruneisen_parameter": 1.15, "least_gruneisen_parameter_of_modes_from_50_cm-1": -1.1, "modes": [{"frequency_cm-1": 48, "symmetry": "A2", "allowed_in": "Raman", "gruneisen_parameter": null, "slope_cm-1_per_GPa": null, "kinetic_energy_and_motion": "Cd 68%, S 19%"}, {"frequency_cm-1": 60, "symmetry": "A1", "allowed_in": "Raman and infrared", "gruneisen_parameter": -0.5, "slope_cm-1_per_GPa": -0.8, "kinetic_energy_and_motion": "Cd 76%, S 21%"}, {"frequency_cm-1": 68, "symmetry": "B2", "allowed_in": "Raman and infrared", "gruneisen_parameter": -0.1, "slope_cm-1_per_GPa": -0.1, "kinetic_energy_and_motion": "Cd 77%"}, {"frequency_cm-1": 79, "symmetry": "B1", "allowed_in": "Raman and infrared", "gruneisen_parameter": -0.7, "slope_cm-1_per_GPa": -1.3, "kinetic_energy_and_motion": "S 46%, Cd 44%"}, {"frequency_cm-1": 84, "symmetry": "A2", "allowed_in": "Raman", "gruneisen_parameter": -1.1, "slope_cm-1_per_GPa": -2.3, "kinetic_energy_and_motion": "S 83%, Li 17%; turns GeS₄ groups"}, {"frequency_cm-1": 86, "symmetry": "A1", "allowed_in": "Raman and infrared", "gruneisen_parameter": -0.4, "slope_cm-1_per_GPa": -0.8, "kinetic_energy_and_motion": "S 45%, Ge 33%, Cd 17%; shifts GeS₄ groups"}, {"frequency_cm-1": 92, "symmetry": "B2", "allowed_in": "Raman and infrared", "gruneisen_parameter": -0.2, "slope_cm-1_per_GPa": -0.5, "kinetic_energy_and_motion": "Cd 41%, S 30%, Ge 27%"}, {"frequency_cm-1": 103, "symmetry": "A1", "allowed_in": "Raman and infrared", "gruneisen_parameter": 0.2, "slope_cm-1_per_GPa": 0.6, "kinetic_energy_and_motion": "Cd 43%, Ge 32%, S 22%"}, {"frequency_cm-1": 117, "symmetry": "B2", "allowed_in": "Raman and infrared", "gruneisen_parameter": 0.2, "slope_cm-1_per_GPa": 0.5, "kinetic_energy_and_motion": "Ge 43%, S 34%, Cd 19%; shifts GeS₄ groups"}, {"frequency_cm-1": 131, "symmetry": "A2", "allowed_in": "Raman", "gruneisen_parameter": 0.9, "slope_cm-1_per_GPa": 2.8, "kinetic_energy_and_motion": "Ge 44%, S 39%, Cd 16%; shifts GeS₄ groups"}, {"frequency_cm-1": 147, "symmetry": "A2", "allowed_in": "Raman", "gruneisen_parameter": 0.0, "slope_cm-1_per_GPa": -0.1, "kinetic_energy_and_motion": "S 78%, Li 20%; bends GeS₄ groups"}, {"frequency_cm-1": 153, "symmetry": "B1", "allowed_in": "Raman and infrared", "gruneisen_parameter": 0.2, "slope_cm-1_per_GPa": 0.6, "kinetic_energy_and_motion": "S 69%, Li 17%; bends GeS₄ groups"}, {"frequency_cm-1": 167, "symmetry": "A1", "allowed_in": "Raman and infrared", "gruneisen_parameter": 0.0, "slope_cm-1_per_GPa": -0.2, "kinetic_energy_and_motion": "S 55%, Ge 29%"}, {"frequency_cm-1": 170, "symmetry": "B1", "allowed_in": "Raman and infrared", "gruneisen_parameter": -0.1, "slope_cm-1_per_GPa": -0.4, "kinetic_energy_and_motion": "S 52%, Ge 29%; bends GeS₄ groups"}, {"frequency_cm-1": 189, "symmetry": "B1", "allowed_in": "Raman and infrared", "gruneisen_parameter": 1.49, "slope_cm-1_per_GPa": 6.7, "kinetic_energy_and_motion": "S 96%; turns GeS₄ groups"}, {"frequency_cm-1": 191, "symmetry": "A2", "allowed_in": "Raman", "gruneisen_parameter": 0.68, "slope_cm-1_per_GPa": 3.1, "kinetic_energy_and_motion": "S 73%, Li 20%"}, {"frequency_cm-1": 193, "symmetry": "B2", "allowed_in": "Raman and infrared", "gruneisen_parameter": 0.73, "slope_cm-1_per_GPa": 3.4, "kinetic_energy_and_motion": "S 78%; turns GeS₄ groups"}, {"frequency_cm-1": 221, "symmetry": "B1", "allowed_in": "Raman and infrared", "gruneisen_parameter": 1.2, "slope_cm-1_per_GPa": 6.3, "kinetic_energy_and_motion": "S 78%; turns GeS₄ groups"}, {"frequency_cm-1": 223, "symmetry": "A2", "allowed_in": "Raman", "gruneisen_parameter": 1.19, "slope_cm-1_per_GPa": 6.3, "kinetic_energy_and_motion": "S 80%; turns GeS₄ groups"}, {"frequency_cm-1": 240, "symmetry": "B2", "allowed_in": "Raman and infrared", "gruneisen_parameter": 0.62, "slope_cm-1_per_GPa": 3.6, "kinetic_energy_and_motion": "S 79%; bends GeS₄ groups"}, {"frequency_cm-1": 241, "symmetry": "A1", "allowed_in": "Raman and infrared", "gruneisen_parameter": 0.87, "slope_cm-1_per_GPa": 5.0, "kinetic_energy_and_motion": "S 83%; stretches Cd–S"}, {"frequency_cm-1": 257, "symmetry": "A1", "allowed_in": "Raman and infrared", "gruneisen_parameter": 0.67, "slope_cm-1_per_GPa": 4.1, "kinetic_energy_and_motion": "S 77%; bends GeS₄ groups"}, {"frequency_cm-1": 260, "symmetry": "B2", "allowed_in": "Raman and infrared", "gruneisen_parameter": 0.79, "slope_cm-1_per_GPa": 4.9, "kinetic_energy_and_motion": "S 82%; bends GeS₄ groups"}, {"frequency_cm-1": 273, "symmetry": "A1", "allowed_in": "Raman and infrared", "gruneisen_parameter": 0.73, "slope_cm-1_per_GPa": 4.8, "kinetic_energy_and_motion": "S 87%; bends GeS₄ groups"}, {"frequency_cm-1": 273, "symmetry": "B2", "allowed_in": "Raman and infrared", "gruneisen_parameter": 0.69, "slope_cm-1_per_GPa": 4.5, "kinetic_energy_and_motion": "S 82%; bends GeS₄ groups"}, {"frequency_cm-1": 331, "symmetry": "B2", "allowed_in": "Raman and infrared", "gruneisen_parameter": 1.15, "slope_cm-1_per_GPa": 9.1, "kinetic_energy_and_motion": "S 53%, Li 46%"}, {"frequency_cm-1": 340, "symmetry": "B1", "allowed_in": "Raman and infrared", "gruneisen_parameter": 2.2, "slope_cm-1_per_GPa": 17.8, "kinetic_energy_and_motion": "Li 83%"}, {"frequency_cm-1": 345, "symmetry": "A2", "allowed_in": "Raman", "gruneisen_parameter": 2.81, "slope_cm-1_per_GPa": 23.2, "kinetic_energy_and_motion": "Li 82%, S 18%"}, {"frequency_cm-1": 345, "symmetry": "A1", "allowed_in": "Raman and infrared", "gruneisen_parameter": 2.48, "slope_cm-1_per_GPa": 20.4, "kinetic_energy_and_motion": "Li 85%"}, {"frequency_cm-1": 353, "symmetry": "A1", "allowed_in": "Raman and infrared", "gruneisen_parameter": 2.21, "slope_cm-1_per_GPa": 18.7, "kinetic_energy_and_motion": "Li 78%, S 18%"}, {"frequency_cm-1": 356, "symmetry": "B2", "allowed_in": "Raman and infrared", "gruneisen_parameter": 2.44, "slope_cm-1_per_GPa": 20.7, "kinetic_energy_and_motion": "Li 87%"}, {"frequency_cm-1": 360, "symmetry": "B1", "allowed_in": "Raman and infrared", "gruneisen_parameter": 2.47, "slope_cm-1_per_GPa": 21.2, "kinetic_energy_and_motion": "Li 76%, S 24%"}, {"frequency_cm-1": 360, "symmetry": "A2", "allowed_in": "Raman", "gruneisen_parameter": 2.23, "slope_cm-1_per_GPa": 19.1, "kinetic_energy_and_motion": "Li 75%, S 23%"}, {"frequency_cm-1": 364, "symmetry": "A1", "allowed_in": "Raman and infrared", "gruneisen_parameter": 0.8, "slope_cm-1_per_GPa": 7.0, "kinetic_energy_and_motion": "S 88%; stretches Ge–S symmetrically"}, {"frequency_cm-1": 369, "symmetry": "B2", "allowed_in": "Raman and infrared", "gruneisen_parameter": 2.02, "slope_cm-1_per_GPa": 17.8, "kinetic_energy_and_motion": "Li 74%, S 25%"}, {"frequency_cm-1": 372, "symmetry": "B1", "allowed_in": "Raman and infrared", "gruneisen_parameter": 1.14, "slope_cm-1_per_GPa": 10.1, "kinetic_energy_and_motion": "S 67%, Ge 26%; stretches Ge–S antisymmetrically"}, {"frequency_cm-1": 376, "symmetry": "A1", "allowed_in": "Raman and infrared", "gruneisen_parameter": 0.95, "slope_cm-1_per_GPa": 8.5, "kinetic_energy_and_motion": "Li 42%, S 40%, Ge 18%"}, {"frequency_cm-1": 377, "symmetry": "A2", "allowed_in": "Raman", "gruneisen_parameter": 0.85, "slope_cm-1_per_GPa": 7.7, "kinetic_energy_and_motion": "S 67%, Ge 31%; stretches Ge–S antisymmetrically"}, {"frequency_cm-1": 384, "symmetry": "A1", "allowed_in": "Raman and infrared", "gruneisen_parameter": 0.84, "slope_cm-1_per_GPa": 7.7, "kinetic_energy_and_motion": "S 68%, Ge 31%; stretches Ge–S antisymmetrically"}, {"frequency_cm-1": 388, "symmetry": "A2", "allowed_in": "Raman", "gruneisen_parameter": 2.03, "slope_cm-1_per_GPa": 18.8, "kinetic_energy_and_motion": "Li 80%, S 20%"}, {"frequency_cm-1": 388, "symmetry": "B1", "allowed_in": "Raman and infrared", "gruneisen_parameter": 2.02, "slope_cm-1_per_GPa": 18.7, "kinetic_energy_and_motion": "Li 80%, S 20%"}, {"frequency_cm-1": 388, "symmetry": "B2", "allowed_in": "Raman and infrared", "gruneisen_parameter": 0.76, "slope_cm-1_per_GPa": 7.0, "kinetic_energy_and_motion": "S 68%, Ge 31%; stretches Ge–S antisymmetrically"}, {"frequency_cm-1": 394, "symmetry": "A1", "allowed_in": "Raman and infrared", "gruneisen_parameter": 1.6, "slope_cm-1_per_GPa": 15.0, "kinetic_energy_and_motion": "Li 47%, S 43%"}, {"frequency_cm-1": 396, "symmetry": "B2", "allowed_in": "Raman and infrared", "gruneisen_parameter": 0.94, "slope_cm-1_per_GPa": 8.9, "kinetic_energy_and_motion": "S 62%, Ge 27%; stretches Ge–S antisymmetrically"}, {"frequency_cm-1": 415, "symmetry": "B2", "allowed_in": "Raman and infrared", "gruneisen_parameter": 1.15, "slope_cm-1_per_GPa": 11.4, "kinetic_energy_and_motion": "Li 53%, S 40%"}], "bulk_modulus_GPa": 42, "percent_change_of_axes_for_1_percent_of_volume": {"a": 0.23, "b": 0.46, "c": 0.31}}, "ground_state": {"method": "r²SCAN", "program": "dft", "energy_above_hull_meV_per_atom": 0, "magnetic_order": "none"}, "notes_on_the_results": {"notes": ["A separate calculation of its harmonic spectrum, by frozen waves, found no imaginary mode at its own wavevectors."]}, "run_times": {"this_property": ["r²SCAN relaxation in a fixed cell, 6 runs (16 atoms, 120 k-points): from 11 s (2 steps) to 30 s (5 steps) on 16 vCPUs (AMD EPYC), summing to 2.1 min.", "r²SCAN DFPT Γ-point phonons with their ground state, 3 runs (16 atoms, 48 k-points): 47 to 65 s each on 16 vCPUs (Intel Xeon), summing to 2.7 min.", "Together these used 77 vCPU-minutes."]}}